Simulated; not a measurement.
{"formula": "AgZn8", "space_group": "C2/m", "property": "Bader charges", "method": {"name": "r²SCAN, with Bader's analysis of the density", "program": "our DFT code", "known_error": "In our tests on over 100 crystals, our DFT code's and VASP's mean charges of an element differed by 0.01 e in the median, and by about 0.3 e at most, in perchlorates, where our DFT code's match a calculation with all the electrons."}, "notes": ["Sites are numbered by element in the order of the structure's list, and are given only where an element's atoms differ by 0.05 e or more.", "A Bader charge is not an oxidation state: in a salt it's usually smaller, and in an alloy it also counts how the atoms share the space.", "Our own script averages the atoms' charges, and gives any maximum of the density on a bond between two like atoms of a non-metal or metalloid to those atoms.", "Electrons between the atoms, as in an electride, count as an atom's unless the density has a maximum there."], "structure": {"cell": {"a": 4.786, "b": 8.32, "c": 6.689, "beta": 103.81}, "sites": [["Ag", "2a", 0, 0, 0], ["Zn", "4g", 0, 0.3336, 0], ["Zn", "4i", 0.2258, 0, 0.6619], ["Zn", "8j", 0.2184, 0.3305, 0.6635]], "relaxed_in": "r²SCAN", "starting_structure": "a calculated one from the Alexandria database"}, "values": {"mean_charges_e": {"Ag": -0.39, "Zn": 0.05}, "charges_of_unlike_sites_e": {"Zn1": 0.1, "Zn2": 0.03, "Zn3": 0.03}, "mean_basin_volumes_Å3": {"Ag": 17.6, "Zn": 14.0}}, "ground_state": {"method": "r²SCAN", "program": "our DFT code", "energy_above_hull_meV_per_atom": 10, "magnetic_order": "none"}, "notes_on_the_results": {"notes": ["The remaining notes are on the crystal's structure and ground state.", "The crystal's relaxation began in space group P-1 with 9 atoms in the primitive cell, and ended within 0.03 Å of the higher symmetry of space group C2/m."]}, "run_times": {"this_property": ["Our DFT code, r²SCAN single point with Bader charges (9 atoms, 792 k-points): 23 s on 16 vCPUs (AMD EPYC)."]}}